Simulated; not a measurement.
{"formula": "PbCrO4", "space_group": "P2_1/c", "property": "the elastic constants, and the bulk, shear and Young's moduli", "method": {"name": "small strains, starting from the crystal as relaxed in rVV10", "program": "VASP 6.6.1", "run_in": "rVV10", "as_run": ["VASP strained the relaxed crystal, in rVV10."], "in_general": "The cell is strained slightly along each independent direction, its atoms are relaxed, and the elastic constants are read from the stresses, in the ground state's own method and magnetic order. The moduli are Hill's means for a dense polycrystal at 0 K. They say how a perfect crystal gives at first, and nothing of when it yields or breaks. Our DFT code, VASP or ABINIT gives the forces and stresses, and our own scripts fit the constants to them. Outside our DFT code they also relax the atoms, and they correct VASP's stress for its cutoff."}, "notes": ["VASP strained the relaxed crystal, in rVV10."], "values": {"bulk_modulus_in_GPa": 55, "shear_modulus_in_GPa": 22, "Young's_modulus_in_GPa": 57}, "structure": {"cell": {"a": 6.876, "b": 7.489, "c": 8.791, "beta": 127.37}, "sites": [["Pb", "4e", 0.1733, 0.1464, 0.2748], ["Cr", "4e", 0.3215, 0.6646, 0.2019], ["O", "4e", 0.1406, 0.6552, 0.624], ["O", "4e", 0.1969, 0.5079, 0.2536], ["O", "4e", 0.3433, 0.5984, 0.0311], ["O", "4e", 0.3943, 0.2133, 0.1111]], "relaxed_in": "rVV10", "starting_structure": "a measured one from the Crystallography Open Database"}, "notes_on_the_results": {"notes": ["Elastic constants in GPa (atoms relaxed under strains of about 1%, x along a and y in the plane of a and b): C₁₁ = 114, C₁₂ = 28.0, C₁₃ = 34.5, C₂₂ = 100, C₂₃ = 37.7, C₃₃ = 87.4, C₄₄ = 25.3, C₅₅ = 12.5, C₆₆ = 16.4, C₁₅ = 1.2, C₂₅ = −6.3, C₃₅ = −3.0, C₄₆ = −7.3.", "A polycrystal, by Hill's mean: bulk modulus 55.3 GPa, shear modulus 21.7 GPa, Young's modulus 57.5 GPa, Poisson's ratio 0.33."]}, "run_times": {"this_calculation": ["The learned potential PET-OMat, finite-difference Hessian to precondition DFT's relaxation, 9 runs (24 atoms): 8 to 12 s each on 4 vCPUs, summing to 97 s.", "VASP, rVV10 relaxation in a fixed cell for the elastic constants, 9 runs (24 atoms, 60 k-points): from 3.5 min (2 steps) to 17 min (4 steps) on 32 vCPUs, summing to 1.7 h.", "Together these used 54 vCPU-hours."]}}